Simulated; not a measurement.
{"formula": "K2NbO3F", "space_group": "I4mm", "property": "relaxed structure and formation energy", "method": {"name": "r²SCAN", "program": "dft", "known_error": "On oxides and halides in our tests, it missed measured formation enthalpies by 0.07 eV per atom and volumes by 1% on average. Its competing phases and elements may have used any of our builds. Put on one zero, their energies agreed within 0.13 meV per atom in nine of ten, but about one magnetic run in fifty ended in another state."}, "notes": ["A learned potential took the relaxation's first steps, and DFT finished it. No distortion of lower symmetry was looked for, except any that an order of spins or orbitals brings, so the crystal may be unstable against one.", "The hull is built from a list of measured and predicted phases of these elements, in the same method. Most of those were relaxed by a learned potential and then loosely by DFT, which in a few left the potential's cell as it was.", "In our tests the cohesive energies of 22 transition metals missed by 0.4 eV per atom on average, and a compound carries its elements' errors in proportion.", "A label such as K1 counts that element's sites, in the structure's order.", "The formation energy is relative to bcc K, bcc Nb, O₂ molecules and F₂ molecules.", "Our list of phases has no other structure of this formula, so none was compared.", "The relaxed crystal is itself among the listed phases, one from the Materials Project.", "The gap in r²SCAN is typically 20 to 30% too narrow, by our tests."], "values": {"formation_energy_eV_per_atom": -2.825, "energy_above_hull_meV_per_atom": 0, "cohesive_energy_eV_per_atom": 5.33, "band_gap_eV": 2.14, "gap_is_direct": false, "least_direct_gap_eV": 3.02, "density_g_per_cm3": 3.68, "volume_Å3_per_atom": 15.33, "magnetic_order": "none", "dimensions_of_bonding": 3, "is_polar": true, "nearest_neighbours_Å": {"Nb–O": 1.82, "Nb–F": 2.26, "K–F": 2.6, "K–O": 2.8}, "neighbours": {"K1": "1 F at 2.60 Å and 8 O (4 at 2.80 and 4 at 2.98 Å)", "K2": "5 O (4 at 2.80 and 1 at 2.83 Å) and 4 F at 2.80 Å", "Nb": "5 O (1 at 1.82 and 4 at 1.99 Å) and 1 F at 2.26 Å [NbO₅F octahedron, uneven bonds, angles 83 to 97°]", "O1": "1 Nb at 1.82 Å and 5 K (4 at 2.80 and 1 at 2.83 Å)", "O2": "2 Nb at 1.99 Å (167° apart) and 4 K (2 at 2.80 and 2 at 2.98 Å)", "F": "1 Nb at 2.26 Å and 5 K (1 at 2.60 and 4 at 2.80 Å)"}, "shortest_distances_of_other_pairs_Å": {"K–Nb": 3.44, "K–K": 3.86, "Nb–Nb": 3.96}, "lowest_mixture_of_other_formulas": [{"formula": "KNbO3", "space_group": "R3m", "share_of_atoms": 0.714, "formation_energy_eV_per_atom": -2.777, "structure_is_from": "the Materials Project"}, {"formula": "KF", "space_group": "Fm-3m", "share_of_atoms": 0.286, "formation_energy_eV_per_atom": -2.929, "structure_is_from": "the Materials Project"}], "energy_above_that_mixture_meV_per_atom": -4}, "structure": {"cell": {"a": 3.957, "c": 13.704}, "sites": [["K", "2a", 0, 0, 0], ["K", "2a", 0, 0, 0.3065], ["Nb", "2a", 0, 0, 0.6454], ["O", "2a", 0, 0, 0.5128], ["O", "4b", 0, 0.5, 0.1621], ["F", "2a", 0, 0, 0.81]], "relaxed_in": "r²SCAN", "before_relaxation": {"source": "a calculated one from the Materials Project", "space_group": "I4mm", "cell": {"a": 4.014, "c": 13.939}, "sites": [["K", "2a", 0, 0, 0], ["K", "2a", 0, 0, 0.306], ["Nb", "2a", 0, 0, 0.6429], ["O", "2a", 0, 0, 0.5107], ["O", "4b", 0, 0.5, 0.1595], ["F", "2a", 0, 0, 0.8101]]}}, "notes_on_the_results": {"notes": ["Through its 5 O and 1 F, Nb shares corners with 4 Nb (Nb–O–Nb 167°). That count leaves out K.", "No moments survive from a start with parallel spins.", "The band gap is indirect, from the zone-boundary point k = (0.5, 0.5, 0.5) to Γ. The least direct gap lies at Γ. Here k is in the reciprocal axes of the conventional cell."]}, "run_times": {"relaxation_and_ground_state": ["r²SCAN single point, 2 runs (7 atoms): 13 s (400 k-points) and 16 s (100 k-points, spin-polarised) on 4 vCPUs (Intel Xeon).", "r²SCAN relaxation (7 atoms, 100 k-points, 5 steps): 11 s on 4 vCPUs (Intel Xeon).", "r²SCAN single point with band energies, 6 runs (7 atoms, 100 k-points): from 6 s (bands at 6 k-points) to 13 s (bands at 60 k-points) on 4 vCPUs (Intel Xeon), summing to 54 s.", "Together these used 6.3 vCPU-minutes."]}}